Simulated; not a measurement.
{"formula": "Y2Fe2Al", "space_group": "P4/mbm", "property": "orbital make-up of the electronic states", "method": {"name": "r²SCAN, with Löwdin's projections of the states", "program": "our DFT code", "known_error": "In our tests on 61 crystals, our DFT code and VASP agreed within 0.05 eV on a centre and 1 point on a share nine times in ten, but another choice of orbitals often changes a share by 10 to 60% of itself, and typically moves a centre by 0.1 eV, or by 0.3 for an early metal's d and 0.7 for a metal's p."}, "notes": ["Our DFT code projects the states on free atoms' orbitals, made orthogonal by Löwdin's method, and our own script averages over energy, so counts and shares are approximate.", "A shell's centre is the mean energy of the middle 80% of its filled states, over all its element's atoms, and its marks are the means around their 10% and 90% points. Its count includes its share of the bonds, so a formally empty shell has one too.", "Energies are from the Fermi level, and states are counted down to −12 eV, or −17 for Y 4d and Al 3p. A shell may have gaps between its marks, so its centre is a mean and needn't be a level. Weight in a distant band can pull a mark far out, and the centre too.", "Densities of states are of both spins, and are converged to about 5%, except beside narrow peaks and in dips. Those at the Fermi level are averaged over about 0.1 eV, so beside a steep edge they take in its tail.", "The rest of the states lies in shells that aren't named, such as most elements' outer s, or in no orbital, as between the atoms. Most metals' empty p shells aren't projected on, so their neighbours' counts and shares take in part of that weight.", "The d shell of Y is wide enough to take in part of the neighbours' states, so its weight in the filled states and at the Fermi level can be too high.", "The remaining notes are on the crystal's structure and ground state.", "r²SCAN puts the magnetic metals Cr, Fe and Co too low in energy beside many of their compounds, so one that has been made can seem unstable, most of all where that element is among its competing phases.", "r²SCAN can give a metal moments that are too large, or that the real one lacks, and can choose the wrong order."], "structure": {"cell": {"a": 6.967, "c": 4.153}, "sites": [["Y", "4g", 0.1792, 0.6792, 0], ["Fe", "4h", 0.3832, 0.8832, 0.5], ["Al", "2b", 0, 0, 0.5]], "relaxed_in": "r²SCAN", "starting_structure": "a calculated one from the Alexandria database"}, "values": {"filled_shells": {"Y 4d": {"electrons_per_atom": 2.2, "centre_eV": -1.95, "lower_mark_eV": -4.3, "upper_mark_eV": -0.4}, "Fe 3d": {"electrons_per_atom": 6.8, "centre_eV": -2.39, "lower_mark_eV": -3.7, "upper_mark_eV": -0.8}, "Al 3p": {"electrons_per_atom": 2.5, "centre_eV": -2.2, "lower_mark_eV": -4.2, "upper_mark_eV": -0.5}}, "states_at_the_fermi_level_per_eV_per_atom": 0.63, "mean_states_per_eV_per_atom_in_ranges_from_the_fermi_level": {"−1.5 to 0 eV": 0.98, "−0.3 to 0 eV": 0.67, "0 to 0.3 eV": 0.68, "0 to 1.5 eV": 0.87}, "shares_at_the_fermi_level_percent": {"Y 4d": 34, "Fe 3d": 34, "Al 3p": 16, "the rest": 16}, "states_at_the_fermi_level_per_eV_per_atom_of_its_element": {"Y 4d": 0.54, "Fe 3d": 0.54, "Al 3p": 0.49}}, "ground_state": {"method": "r²SCAN", "program": "our DFT code", "energy_above_hull_meV_per_atom": 135, "magnetic_order": "ferromagnetic"}, "notes_on_the_results": {"notes": ["Within 1.5 eV of the Fermi level the density of states, per eV and atom and averaged over about 0.1 eV, is highest (1.49) at −1.00 eV. It stays above half of that from −1.68 to −0.58 eV, which reaches beyond those 1.5 eV. Within 1.5 eV of the Fermi level it is lowest (0.63) at the Fermi level."]}, "run_times": {"this_property": ["Our DFT code, r²SCAN single point with density of states (10 atoms, 225 k-points, 1,600-point k-mesh for the density of states, spin-polarised): 48 s on 16 vCPUs (Intel Xeon)."]}}